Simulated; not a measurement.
{"formula": "Y4GeS3", "space_group": "R-3m", "property": "electric field gradients and quadrupole couplings", "method": {"name": "r²SCAN", "program": "dft", "known_error": "In our tests on 74 crystals, 83 quadrupole couplings of various elements lay typically 10% from the measured ones, and within 25% four times in five, though small ones can be far off."}, "notes": ["The gradients are for atoms at rest. Vzz is the tensor's principal value of largest size. A coupling is the size of eQVzz/h, for the isotope's tabulated quadrupole moment Q (Stone, IAEA, INDC(NDS)-0833, 2021). A site's number counts its element's sites in the structure's order."], "caution": "Some of these results are doubtful; see the notes after them.", "values": {"sites": {"Y1": {"Vzz_1e21_V_per_m2": 0.58, "asymmetry": 0.0}, "Y2": {"Vzz_1e21_V_per_m2": 1.23, "asymmetry": 0.0}, "Ge": {"Vzz_1e21_V_per_m2": 1.12, "asymmetry": 0.0, "isotope": "73Ge", "quadrupole_coupling_size_MHz": 5.29, "highest_NQR_line_MHz": 0.881}, "S1": {"Vzz_1e21_V_per_m2": -0.63, "asymmetry": 0.0, "Vzz_axis": "along c", "isotope": "33S", "quadrupole_coupling_size_MHz": 1.05, "highest_NQR_line_MHz": 0.526}, "S2": {"Vzz_1e21_V_per_m2": -1.03, "asymmetry": 0.0, "Vzz_axis": "along c", "isotope": "33S", "quadrupole_coupling_size_MHz": 1.72, "highest_NQR_line_MHz": 0.861}}}, "structure": {"cell": {"a": 3.993, "c": 38.906}, "sites": [["Y", "6c", 0, 0, 0.1275], ["Y", "6c", 0, 0, 0.3751], ["Ge", "3a", 0, 0, 0], ["S", "3b", 0, 0, 0.5], ["S", "6c", 0, 0, 0.2472]], "relaxed_in": "r²SCAN", "starting_structure": "a calculated one from the Materials Project"}, "ground_state": {"method": "r²SCAN", "program": "dft", "energy_above_hull_meV_per_atom": 61, "magnetic_order": "none"}, "notes_on_the_results": {"notes": ["At S1, a coarser mesh of k-points changes the gradient by 7%.", "By Löwdin's projections, S1's p orbital along the axis of Vzz holds 1.58 electrons, and the two across it 1.57 each on average; S2's p orbital along the axis of Vzz holds 1.60 electrons, and the two across it 1.59 each on average. These counts move charge from anions to cations, so they compare only between sites with like neighbours, and to about 0.03 electron. In our tests an imbalance of under 0.2 electron followed the gradient poorly.", "At Y1, Y2 and Ge, a coarser mesh of k-points may change the gradient by up to a quarter, or by 0.04 × 10²¹ V/m² where it is small.", "The remaining notes are on the crystal's structure and ground state.", "The crystal lies 61 meV per atom above another structure of this formula, one built by analogy with a form of Ce₄GeS₃, in space group I4/mmm."]}, "run_times": {"this_property": ["r²SCAN single point with electric field gradients (8 atoms, 2,646 k-points): 12 s on 16 vCPUs (Intel Xeon).", "r²SCAN single point with electric field gradients (8 atoms, 1,024 k-points): 23 s on 4 vCPUs (Intel Xeon).", "r²SCAN single point (8 atoms, 675 k-points): 15 s on 4 vCPUs (Intel Xeon).", "Together these used 5.7 vCPU-minutes."]}}